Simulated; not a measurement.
{"series": "The residual resistivity of Ir (fcc) with defects, about 25 for each 100 of all the crystal's sites", "what_changes": "the defect", "about": "These values are gathered from the members' own records, and the series may have further members that aren't given here. A pair of members is compared in the methods that have both. The methods disagree on it if two put it in opposite orders, each by more than any stated margin, and it's otherwise too close to tell if one is within that margin. Signs are counted likewise. A percentage is null where the mean size is within the margin. Agreement between methods doesn't show that they're right.", "quantities": [{"quantity": "the residual resistivity, in µΩ·cm", "methods_and_checks": ["The Kubo–Greenwood formula on plane-wave DFT in VASP, with our own extrapolation from an added scattering rate η to none, in three random supercells of about 200 sites, with their atoms at rest after relaxations by a learned potential and then PBEsol. The cells' scatter leaves a value unsure by several per cent or more, in all the methods alike, so close members' order is unsure. We didn't calculate whether a crystal would hold so much disorder. We compared about 680 of our results with about 3 defects for each 100 sites, in PBEsol, with the dilute limit by another method and program, which they needn't match exactly. In hosts with ample carriers, about 530 defects with no spin gave a median of 0.99 times that limit, with four fifths between 0.78 and 1.22 times, and all between 0.3 and 2.5. Another 70 weak scatterers, whose limit is under 5 µΩ·cm, gave 0.8 to 2.3 times, and 34 that were run with spin 0.2 to 1.9. In semimetals and other hosts with few carriers, 46 gave 0.1 to 3.3 times. That leaves out the cases that we call unresolved and ten whose guests lay in another place, and no larger amount was compared. The functionals share these errors, so their spread is no bound on them. This method narrowly passed its lab check on crystals. r²SCAN (or PBEsol, for three with moments) was off by a factor of 1.32 on average, where our limit for passing is 1.35, against the measured residual resistivities of 21 crystals with 2 to 26% of vacancies or solutes. It gave 0.6 to 1.3 times the measured value, but 3.5 times for one nitride whose perfect crystal is unstable. It put in the right order all ten pairs that differ only in amount, and whose measured values differ by over 20%. None had interstitials or exchanged atoms, and none was of NiAl, TiN, Ru, Mo, Rh or Ir."], "members": [{"member": "Pt on sites of Ir", "note": "Spin–orbit coupling, which these values lack, raised the resistivity of a lone defect of their sort by 19% in our other runs.", "r²SCAN": 13.4, "PBEsol": 12.9, "LDA": 12.7}, {"member": "Rh on sites of Ir", "note": "Spin–orbit coupling, which these values lack, raised the resistivity of a lone defect of their sort by 60% in our other runs.", "r²SCAN": 3.3, "PBEsol": 3.1, "LDA": 3.1}, {"member": "Ru on sites of Ir", "note": "Spin–orbit coupling, which these values lack, raised the resistivity of a lone defect of their sort by 55% in our other runs.", "r²SCAN": 2.8, "PBEsol": 2.7, "LDA": 2.6}], "agreement": {"margin": 2.0, "all methods": {"on_each_member's_sign": {"agree": 3, "disagree": 0}, "on_each_pair's_order": {"agree": 2, "disagree": 0, "too_close_to_tell": 1}}, "PBEsol against r²SCAN": {"on_each_member's_sign": {"agree": 3, "disagree": 0}, "on_each_pair's_order": {"agree": 2, "disagree": 0, "too_close_to_tell": 1}, "mean_difference": -0.267, "mean_absolute_difference_as_percent_of_the_mean_size": 4.1, "mean_absolute_difference_in_changes_between_members_as_percent_of_their_mean_size": 3.8}, "LDA against r²SCAN": {"on_each_member's_sign": {"agree": 3, "disagree": 0}, "on_each_pair's_order": {"agree": 2, "disagree": 0, "too_close_to_tell": 1}, "mean_difference": -0.367, "mean_absolute_difference_as_percent_of_the_mean_size": 5.6, "mean_absolute_difference_in_changes_between_members_as_percent_of_their_mean_size": 4.7}}}]}